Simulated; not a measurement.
{"title": "The resistivity that dilute Mo adds to NiAl", "method": "Plane-wave PAW DFT in our DFT code, at 570 eV with a Fermi–Dirac smearing of 0.1 eV. In a small cell of 64 sites, r²SCAN relaxed each defect from one or more shaken starts with no symmetry, and the lowest end was searched for lower electronic and magnetic states in each functional but LAK, which is run without spin, and only where r²SCAN finds no moment. A moment that gains under 0.01 eV is dropped. That form, and up to two within 0.2 eV of it, were then relaxed with their symmetry held in a large cell of 216 sites at the crystal's own lattice, which chose between them. The resistivity is that of a lone defect in the infinite metal, to all orders in the large cell's self-consistent potential (on 4×4×4 k-points), and is averaged over its equivalent sites and orientations. One at.% is one defect for each 100 of the crystal's atoms. PBEsol, RPBE and LAK take the same structure, scaled to their own volume of the crystal. It's the cold, dilute limit, with no phonons, clusters or Kondo effect, and with no spin–orbit coupling unless that is named.", "our tests": "In our r²SCAN tests on about ten symmetric defects in six good metals, a denser mesh or a smearing of 0.04 eV changed the resistivity by at most 2%, and a cell of half the size by at most 4% (or 5% for one very weak scatterer). On 28 impurities' places, about twice as many fresh starts of the same kinds found nothing lower by more than about 0.01 eV, but other kinds of start often did. The functionals' spread is no bound on the error. Where H, B, C, N, O, F, P, S, Cl or Ar stands for a host atom, it was also searched from farther off that site. That found a lower form or pair at about one site in five, as their records say. Other guests had that search only in a few roomy hosts. About 600 of the searched sites also had a wider search in VASP, which led to a still lower form or pair at about 4% of them, so some of the rest probably have one too.", "lab check": "This method passed its lab check on elemental metals. The main method differed from the measured residual resistivities of 67 solutes and vacancies, in 12 elemental metals, by 30% on average, where our limit for passing is 35%. The 6 vacancies were off by a factor of 1.6 on average (5 too high), and the 12 solutes in cobalt by a factor of 1.6 on average (11 too low). The worst was a magnetic solute, too low by a factor of 4.9 in r²SCAN, but within a quarter in three other functionals. The main method differed from 6 less certain values, among them Ru's only two, by a factor of 2.3 on average. We found no measurement for Rh, Ir or a compound.", "host": {"formula": "NiAl", "structure": "CsCl type", "space group": "Pm-3m (221)", "a, b and c in r²SCAN, Å": [2.864, 2.864, 2.864]}, "defects": [{"defect": "Mo on the Ni site", "the added resistivity in the dilute limit, in µΩ·cm per at.%, as a mean over directions": {"r²SCAN": 12.7, "PBEsol": 13.0, "RPBE": 13.1, "LAK": 12.1}, "the methods' range, as % of their mean": 8, "that resistivity from the small cell, in r²SCAN": {"relaxed": 12.9, "with the host's atoms left on their sites": 12.1}, "the relaxed defect, in r²SCAN": {"nearest atoms' distances from it, Å (and those of their sites in the perfect crystal)": ["8 Al at 2.54 (2.48)", "6 Ni at 2.90 (2.86)"], "largest move of a host atom, Å": 0.06, "swelling of the crystal at a fixed number of sites, Å³, from the stress": 8.4, "Bader charge, e": -2.78, "host atoms' median Bader charges, e": {"Ni": -1.93, "Al": 1.94}}, "search": {"starts": 1}}, {"defect": "Mo on the Al site", "the added resistivity in the dilute limit, in µΩ·cm per at.%, as a mean over directions": {"r²SCAN": 17.0, "PBEsol": 17.7, "RPBE": 17.7, "LAK": 16.1}, "the methods' range, as % of their mean": 9, "that resistivity from the small cell, in r²SCAN": {"relaxed": 17.8, "with the host's atoms left on their sites": 17.7}, "the relaxed defect, in r²SCAN": {"nearest atoms' distances from it, Å (and those of their sites in the perfect crystal)": ["8 Ni at 2.49 (2.48)", "6 Al at 2.88 (2.86)"], "largest move of a host atom, Å": 0.02, "swelling of the crystal at a fixed number of sites, Å³, from the stress": 4.8, "Bader charge, e": 0.46, "host atoms' median Bader charges, e": {"Ni": -1.93, "Al": 1.94}}, "search": {"starts": 1}}], "where it sits": {"about": "Each place's energy over the lowest one's, in eV, with any host atom that it replaces returned to the crystal. Vibrations are left out, and this doesn't say how much dissolves. The energies depend on the host's chemical potentials, and are given at the two outer bounds, where one of its own point defects costs nothing. A compound that forms a second phase first can stop an eV or more short of either. A functional is left out if those defects lack it, or if in it they would form by themselves. A place that is lowest at both bounds is lowest at any composition, and otherwise these don't settle it.", "at the bound that is rich in Ni": {"on the Ni site": {"r²SCAN": 0.8, "PBEsol": 0.78, "RPBE": 0.59}, "on the Al site": {"r²SCAN": 0.0, "PBEsol": 0.0, "RPBE": 0.0}}, "at the bound that is rich in Al": {"on the Ni site": {"r²SCAN": 0.0, "PBEsol": 0.0, "RPBE": 0.0}, "on the Al site": {"r²SCAN": 1.25, "PBEsol": 1.21, "RPBE": 1.22}}, "halfway between those": {"on the Ni site": {"r²SCAN": 0.0, "PBEsol": 0.0, "RPBE": 0.0}, "on the Al site": {"r²SCAN": 0.23, "PBEsol": 0.21, "RPBE": 0.32}}}, "series": ["The resistivity of Mo in place of an atom in conductors for wiring", "The resistivity of foreign atoms on the Ni site of NiAl", "The resistivity of foreign atoms on the Al site of NiAl"], "structures, in r²SCAN": {"crystal": {"primitive vectors, Å": [[2.864, 0.0, 0.0], [0.0, 2.864, 0.0], [0.0, 0.0, 2.864]], "atoms, Å": ["Ni 0 0 0", "Al 1.432 1.432 1.432"], "supercell, in primitive vectors": [[3, 3, 3], [-3, 3, -3], [-3, -3, 3]]}, "Mo on the Ni site": {"place in the crystal, Å": [0.0, 0.0, 0.0], "nearest atoms, from there": ["Mo 0 0 0", "Al 1.469 -1.469 -1.469", "Al -1.469 1.469 1.469", "Al 1.469 1.469 1.469", "Al 1.469 1.469 -1.469", "Al 1.469 -1.469 1.469", "Al -1.469 -1.469 -1.469", "Al -1.469 -1.469 1.469", "Al -1.469 1.469 -1.469", "Ni 2.9 0 0", "Ni -2.9 0 0", "Ni 0 0 2.9", "Ni 0 0 -2.9", "Ni 0 2.9 0", "Ni 0 -2.9 0", "Ni 0 2.891 -2.891", "Ni 0 -2.891 2.891", "Ni 0 -2.891 -2.891", "Ni 2.891 2.891 0", "Ni 2.891 -2.891 0", "Ni 2.891 0 2.891", "Ni 2.891 0 -2.891", "Ni -2.891 0 2.891", "Ni -2.891 2.891 0", "Ni 0 2.891 2.891", "Ni -2.891 -2.891 0", "Ni -2.891 0 -2.891"]}, "Mo on the Al site": {"place in the crystal, Å": [1.432, 1.432, 1.432], "nearest atoms, from there": ["Mo 0 0 0", "Ni 1.438 -1.438 -1.438", "Ni 1.438 1.438 -1.438", "Ni 1.438 -1.438 1.438", "Ni -1.438 -1.438 -1.438", "Ni -1.438 -1.438 1.438", "Ni -1.438 1.438 -1.438", "Ni -1.438 1.438 1.438", "Ni 1.438 1.438 1.438", "Al 2.881 0 0", "Al -2.881 0 0", "Al 0 0 2.881", "Al 0 0 -2.881", "Al 0 2.881 0", "Al 0 -2.881 0", "Al 0 2.87 -2.87", "Al 0 -2.87 2.87", "Al 0 -2.87 -2.87", "Al 2.87 2.87 0", "Al 2.87 -2.87 0", "Al 2.87 0 2.87", "Al 2.87 0 -2.87", "Al -2.87 0 2.87", "Al -2.87 2.87 0", "Al 0 2.87 2.87", "Al -2.87 -2.87 0", "Al -2.87 0 -2.87"]}}, "run_times": ["r²SCAN relaxation of the perfect crystal in our DFT code (2 atoms): 6 s on 8 vCPUs (AMD EPYC).", "r²SCAN relaxations from several starts, without symmetry, in our DFT code, 2 runs (64 atoms): 466 to 1,180 s each on 16 vCPUs (AMD EPYC).", "r²SCAN search for lower electronic states in our DFT code, 2 runs (64 atoms): 371 to 435 s each on 16 vCPUs (Intel Xeon, Intel Xeon 6975P-C).", "PBEsol stresses of the perfect crystal, for its volume, in our DFT code (2 atoms): 8 s on 8 vCPUs (AMD EPYC).", "PBEsol search for lower electronic states in our DFT code, 2 runs (64 atoms): 97 s each on 16 vCPUs (Intel Xeon 6975P-C).", "RPBE stresses of the perfect crystal, for its volume, in our DFT code (2 atoms): 9 s on 8 vCPUs (AMD EPYC).", "RPBE search for lower electronic states in our DFT code, 2 runs (64 atoms): 112 to 159 s each on 16 vCPUs (Intel Xeon, Intel Xeon Platinum 8488C).", "r²SCAN relaxation in our DFT code, 2 runs (216 atoms): 114 to 122 s each on 16 vCPUs (Intel Xeon 6975P-C).", "r²SCAN residual resistivity in our DFT code, 6 runs (64 to 216 atoms): 37 to 572 s each on 16 vCPUs (Intel Xeon, Intel Xeon 6975P-C, Intel Xeon Platinum 8375C, Intel Xeon Platinum 8488C).", "PBEsol residual resistivity in our DFT code, 2 runs (216 atoms): 267 to 304 s each on 16 vCPUs (Intel Xeon, Intel Xeon 6975P-C).", "RPBE residual resistivity in our DFT code, 2 runs (216 atoms): 290 to 438 s each on 16 vCPUs (Intel Xeon, Intel Xeon 6975P-C).", "LAK stresses of the perfect crystal, for its volume, in our DFT code (2 atoms): 10 s on 8 vCPUs (AMD EPYC).", "LAK residual resistivity in our DFT code, 2 runs (216 atoms): 183 to 433 s each on 16 vCPUs (AMD EPYC).", "r²SCAN single point on the perfect supercell in our DFT code, 2 runs (64 to 216 atoms): 8 to 26 s each on 16 vCPUs (AMD EPYC).", "PBEsol single point on the perfect supercell in our DFT code (216 atoms): 20 s on 16 vCPUs (AMD EPYC).", "RPBE single point on the perfect supercell in our DFT code (216 atoms): 25 s on 16 vCPUs (AMD EPYC).", "r²SCAN stresses of the perfect crystal, for its volume, in our DFT code (2 atoms): 9 s on 8 vCPUs (AMD EPYC)."]}